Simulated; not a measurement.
{"fragment": "CF3C(O)O", "formula": "C2O2F3", "face": "Ir(100)", "about": "Part of a network of reactions for the thermal atomic layer deposition of Ir on itself. The slab was cut from the crystal at rev-vdW-DF2's lattice (a = 3.859 Å), and is 7.7 Å thick, with its lowest 60% of atoms held. In rev-vdW-DF2 its surface energy is 22% above that of the lowest face that was tried, (111). In rev-vdW-DF2's tests of this slab with Cl, CO and an adatom, a finer k-mesh than the energies' moved an energy of adsorption by up to 0.009 eV (0.5%), a wider cell (where the site was the same) by 0.02 eV (0.9%), and more held layers by 0.06 eV (3.3%), where the percentages are of those energies' mean size. This face is as it was cut. A real clean Ir(100) takes on a denser, nearly hexagonal top layer, which many adsorbates undo, and which wasn't calculated.", "method": "Plane-wave PAW DFT. rev-vdW-DF2 made the structures and vibrations, from starts that learned potentials proposed, and r²SCAN+rVV10, optB88-vdW and RPBE are single points on those structures. optB88-vdW is close kin to rev-vdW-DF2, so their agreement shows little, and RPBE has no dispersion, so it binds large fragments too weakly. A star marks what is adsorbed. Each fragment is alone in its cell on a clean face, where a film that grows is crowded and rough. Energies are electronic, with no zero-point energy unless they say so. The slab is Ir80, with its lowest 48 atoms held, in a cell of 1.19 nm² by 25 Å, with a dipole correction. Its k-mesh is 2×2 shifted for structures and 3×3 shifted for energies, which are extrapolated from a Gaussian smearing of 0.2 eV. Each energy had a search for lower electronic states. rev-vdW-DF2's also tested for a magnet, and the other methods have spin only where it found one. Free molecules and solids were relaxed in rev-vdW-DF2 too, in cells and meshes of their own, and each method has one cutoff for them and the slab. Atoms count as bonded within 1.22 times the sum of their covalent radii plus 0.1 Å, and hollows of different stacking aren't told apart. Wavenumbers are with the slab held still, so by the reduced mass the stretch of a bond to one of its atoms is too low, by up to about half where that atom is much the lighter.", "search": "The learned potential PET-MAD relaxed 112 starts, which were made by docking it at random sites. It then tried 96 changes to the lowest. Another learned potential relaxed 144 more starts. DFT relaxed 4 of the proposed structures.", "known_errors": ["Against 9 binding energies of H, O and small molecules on Ru, Rh and Ir, derived from measurements, the mean absolute error was 0.33 eV (29% of the mean size) in rev-vdW-DF2, 0.49 (43%) in r²SCAN+rVV10, 0.33 (29%) in optB88-vdW and 0.29 (25%) in RPBE. In rev-vdW-DF2, all of them were too strong. RPBE's error is mostly that of NH₃ and two alkanes, which it binds too weakly or not at all. In rev-vdW-DF2, 7 differences between them of over 0.2 eV (0.61 on average) were 25% off, and 100% had the right sign. So rev-vdW-DF2 missed our pass mark (0.2 eV and 25%, with differences under 50% off and 85% right in sign). Trends between faces are barely tested. No measured case had a halogen, a precursor or a large ligand, or was on Mo or a compound.", "A random 75 early fragments were searched again, about three times as hard and from another seed. In rev-vdW-DF2 that found a state over 0.1 eV lower (3% of a mean formation energy) in 6 of them, by at most 0.8 eV. The larger ones among them had had about 50 to 65 starts on PET-MAD, where later ones have 112."], "first_starts_that_became_something_else_on_PET-MAD": {"CF2C(O)O* + F*": 3, "CF3* + CO2*": 1, "CFC(O)O* + 2 F*": 1, "CF3CO* + O*": 1}, "formation_energy_eV": {"reaction": "2 H2O(g) + 2 CH4(g) + 3 HF(g) → CF3C(O)O* + 7.5 H2(g)", "rev-vdW-DF2": 3.63, "r²SCAN+rVV10": 3.77, "optB88-vdW": 3.42, "RPBE": 5.05, "range": "1.63 eV, 41% of their mean size (0.35 eV without RPBE)", "signs": "agree"}, "in_rev-vdW-DF2": {"bonded": "O to 1 Ir (×2)", "bonds_to_the_slab_Å": {"O1–Ir(s)": [2.09], "O3–Ir(s)": [2.09]}, "own_bonds_Å": {"O1–C2": 1.26, "C2–O3": 1.26, "C2–C4": 1.55, "C4–F5": 1.35, "C4–F6": 1.34, "C4–F7": 1.34}, "bader_charge_e": -0.53, "bader_charges_e": {"O1": -1.06, "C2": 1.62, "O3": -1.06, "C4": 1.82, "F5": -0.61, "F6": -0.62, "F7": -0.62}, "work_function_eV": {"clean": 5.81, "with_it": 5.9}, "d_band_centre_of_the_bonded_atoms_when_clean_eV": -2.02, "largest_move_of_a_slab_atom_Å": 0.1, "wavenumbers_cm-1": "13 20 58 103 117 148 169 277 327 481 482 501 604 706 727 836 1097 1155 1159 1366 1535", "poses_and_their_eV_above_it_on_the_structures_mesh": [["O to 1 Ir (×2)", 0.0], ["O to 1 Ir; C to 1 Ir; O to 2 Ir", 0.37]], "structure_Å": "O1 0.00 0.00 2.15; C2 0.01 -1.14 2.69; O3 0.00 -2.28 2.15; C4 0.09 -1.14 4.24; F5 1.39 -1.19 4.60; F6 -0.45 -0.03 4.76; F7 -0.53 -2.21 4.76; Ir(s) -0.01 0.28 0.08; Ir(s) -0.01 -2.55 0.08"}, "run_times": ["a search for a fragment's poses with the learned potential PET-MAD (87 atoms): 724 s on 16 vCPUs (AMD EPYC).", "relaxations with a learned potential, and not DFT (87 atoms): 24 s on one shared H100.", "rev-vdW-DF2 relaxation of a slab, 5 runs (80 to 87 atoms): 58 to 476 s each on 16 vCPUs (AMD EPYC, Intel Xeon).", "rev-vdW-DF2 single point on a slab, with a search for lower electronic states, 3 runs (80 to 87 atoms): 29 to 641 s each on 16 vCPUs (AMD EPYC).", "r²SCAN+rVV10 single point on a slab, with a search for lower electronic states, 2 runs (80 to 87 atoms): 193 to 221 s each on 16 vCPUs (AMD EPYC).", "optB88-vdW single point on a slab, with a search for lower electronic states, 2 runs (80 to 87 atoms): 49 to 295 s each on 16 vCPUs (AMD EPYC, Intel Xeon).", "RPBE single point on a slab, with a search for lower electronic states, 2 runs (80 to 87 atoms): 56 to 230 s each on 16 vCPUs (AMD EPYC, Intel Xeon).", "rev-vdW-DF2 force constants of an adsorbate by finite differences in the DFT code, 2 runs (87 atoms): 399 to 556 s each on 16 vCPUs (AMD EPYC)."]}